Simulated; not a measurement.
{"series": "Cl replaced by F, on Ge(100)-(2×1), with one Cl on each dimer atom", "what_changes": "the coverage", "about": "These values are gathered from the members' own records, and the series may have further members that aren't given here. A pair of members is compared in the methods that have both. The methods disagree on it if two put it in opposite orders, each by more than any stated margin, and it's otherwise too close to tell if one is within that margin. Signs are counted likewise. A percentage is null where the mean size is within the margin. Agreement between methods doesn't show that they're right.", "quantities": [{"quantity": "the mean energy of Cl(surface) + HF(g) → F(surface) + HCl(g), in eV", "methods_and_checks": ["r²SCAN+rVV10, on the lowest structures that a search on learned potentials and DFT's relaxations found. A mean or a change counts from the starting surface. RPBE, rev-vdW-DF2 and HSE06 are single points on the r²SCAN+rVV10 structures and lattice, and of those only rev-vdW-DF2 has dispersion. The cell keeps the untreated lattice, so a modified layer can be strained. Energies have no zero-point, thermal or spin–orbit terms, and none is a barrier. Against measurements, r²SCAN+rVV10 overbound atoms on metals by a mean 12% of their bonds (28% for halogens), where RPBE erred by 5%, and its shifts of levels were off by 38%. Both missed our marks. No binding energy was checked on a semiconductor."], "members": [{"member": "0.8 per nm², or 1/8 for each (1×1) cell of the unreconstructed face", "note": "The added atoms lie on the surface, and break none of its back bonds.", "r²SCAN+rVV10": 0.34, "RPBE": 0.27, "rev-vdW-DF2": 0.39, "HSE06": 0.33}, {"member": "1.6 per nm², or 1/4 for each (1×1) cell of the unreconstructed face", "note": "The added atoms lie on the surface, and break none of its back bonds.", "r²SCAN+rVV10": 0.34, "RPBE": 0.25, "rev-vdW-DF2": 0.38, "HSE06": 0.33}, {"member": "3.1 per nm², or 1/2 for each (1×1) cell of the unreconstructed face", "note": "The added atoms lie on the surface, and break none of its back bonds.", "r²SCAN+rVV10": 0.34, "RPBE": 0.24, "rev-vdW-DF2": 0.37, "HSE06": 0.33}, {"member": "4.7 per nm², or 3/4 for each (1×1) cell of the unreconstructed face", "note": "The added atoms lie on the surface, and break none of its back bonds.", "r²SCAN+rVV10": 0.34, "RPBE": 0.25, "rev-vdW-DF2": 0.37, "HSE06": 0.33}, {"member": "6.3 per nm², or 1 for each (1×1) cell of the unreconstructed face", "note": "The added atoms lie on the surface, and break none of its back bonds.", "r²SCAN+rVV10": 0.34, "RPBE": 0.25, "rev-vdW-DF2": 0.37, "HSE06": 0.34}], "agreement": {"margin": 0.03, "all methods": {"on_each_member's_sign": {"agree": 5, "disagree": 0}, "on_each_pair's_order": {"agree": 0, "disagree": 0, "too_close_to_tell": 10}}, "RPBE against r²SCAN+rVV10": {"on_each_member's_sign": {"agree": 5, "disagree": 0}, "on_each_pair's_order": {"agree": 0, "disagree": 0, "too_close_to_tell": 10}, "mean_difference": -0.088, "mean_absolute_difference_as_percent_of_the_mean_size": 25.9, "mean_absolute_difference_in_changes_between_members_as_percent_of_their_mean_size": null}, "rev-vdW-DF2 against r²SCAN+rVV10": {"on_each_member's_sign": {"agree": 5, "disagree": 0}, "on_each_pair's_order": {"agree": 0, "disagree": 0, "too_close_to_tell": 10}, "mean_difference": 0.036, "mean_absolute_difference_as_percent_of_the_mean_size": 10.6, "mean_absolute_difference_in_changes_between_members_as_percent_of_their_mean_size": null}, "HSE06 against r²SCAN+rVV10": {"on_each_member's_sign": {"agree": 5, "disagree": 0}, "on_each_pair's_order": {"agree": 0, "disagree": 0, "too_close_to_tell": 10}, "mean_difference": -0.008, "mean_absolute_difference_as_percent_of_the_mean_size": 2.4, "mean_absolute_difference_in_changes_between_members_as_percent_of_their_mean_size": null}}}, {"quantity": "the rise of the vacuum level over the slab's inside, in eV", "methods_and_checks": ["r²SCAN+rVV10, on the lowest structures that a search on learned potentials and DFT's relaxations found. A mean or a change counts from the starting surface. RPBE, rev-vdW-DF2 and HSE06 are single points on the r²SCAN+rVV10 structures and lattice, and of those only rev-vdW-DF2 has dispersion. The cell keeps the untreated lattice, so a modified layer can be strained. Energies have no zero-point, thermal or spin–orbit terms, and none is a barrier. Against measurements, r²SCAN+rVV10 overbound atoms on metals by a mean 12% of their bonds (28% for halogens), where RPBE erred by 5%, and its shifts of levels were off by 38%. Both missed our marks. No binding energy was checked on a semiconductor."], "members": [{"member": "0.8 per nm², or 1/8 for each (1×1) cell of the unreconstructed face", "r²SCAN+rVV10": 0.07, "RPBE": 0.07, "rev-vdW-DF2": 0.07, "HSE06": 0.07}, {"member": "1.6 per nm², or 1/4 for each (1×1) cell of the unreconstructed face", "r²SCAN+rVV10": 0.14, "RPBE": 0.14, "rev-vdW-DF2": 0.14, "HSE06": 0.16}, {"member": "3.1 per nm², or 1/2 for each (1×1) cell of the unreconstructed face", "r²SCAN+rVV10": 0.32, "RPBE": 0.3, "rev-vdW-DF2": 0.32, "HSE06": 0.34}, {"member": "4.7 per nm², or 3/4 for each (1×1) cell of the unreconstructed face", "r²SCAN+rVV10": 0.55, "RPBE": 0.51, "rev-vdW-DF2": 0.55, "HSE06": 0.59}, {"member": "6.3 per nm², or 1 for each (1×1) cell of the unreconstructed face", "r²SCAN+rVV10": 0.82, "RPBE": 0.76, "rev-vdW-DF2": 0.82, "HSE06": 0.88}], "agreement": {"margin": 0.03, "all methods": {"on_each_member's_sign": {"agree": 5, "disagree": 0}, "on_each_pair's_order": {"agree": 10, "disagree": 0}}, "RPBE against r²SCAN+rVV10": {"on_each_member's_sign": {"agree": 5, "disagree": 0}, "on_each_pair's_order": {"agree": 10, "disagree": 0}, "mean_difference": -0.024, "mean_absolute_difference_as_percent_of_the_mean_size": 6.3, "mean_absolute_difference_in_changes_between_members_as_percent_of_their_mean_size": 8.4}, "rev-vdW-DF2 against r²SCAN+rVV10": {"on_each_member's_sign": {"agree": 5, "disagree": 0}, "on_each_pair's_order": {"agree": 10, "disagree": 0}, "mean_difference": 0.0, "mean_absolute_difference_as_percent_of_the_mean_size": 0.0, "mean_absolute_difference_in_changes_between_members_as_percent_of_their_mean_size": 0.0}, "HSE06 against r²SCAN+rVV10": {"on_each_member's_sign": {"agree": 5, "disagree": 0}, "on_each_pair's_order": {"agree": 10, "disagree": 0}, "mean_difference": 0.028, "mean_absolute_difference_as_percent_of_the_mean_size": 7.4, "mean_absolute_difference_in_changes_between_members_as_percent_of_their_mean_size": 7.3}}}, {"quantity": "the energy to take off GeF(g), in eV", "methods_and_checks": ["r²SCAN+rVV10. Each value is one local removal from the lowest structure that a search found, with ligands from within 5 Å. What stays behind was only relaxed, so a value is an upper bound, and can jump by several eV between members with the atom that was within reach and how well its hole heals. All the methods share those structures, so their agreement doesn't make such a jump a trend in etching. None has been checked against a measurement. RPBE, rev-vdW-DF2 and HSE06 are single points on the r²SCAN+rVV10 structures and lattice, and of those only rev-vdW-DF2 has dispersion. The cell keeps the untreated lattice, so a modified layer can be strained. Energies have no zero-point, thermal or spin–orbit terms, and none is a barrier."], "members": [{"member": "0.8 per nm², or 1/8 for each (1×1) cell of the unreconstructed face", "note": "Bonds cut: 3 Ge–Ge. It had 1 of its 1 ligand already. With the rest in its lowest known form it would be 4.39 eV in r²SCAN+rVV10.", "r²SCAN+rVV10": 4.63, "RPBE": 3.32, "rev-vdW-DF2": 3.78, "HSE06": 4.47}, {"member": "1.6 per nm², or 1/4 for each (1×1) cell of the unreconstructed face", "note": "Bonds cut: 3 Ge–Ge. It had 1 of its 1 ligand already.", "r²SCAN+rVV10": 4.52, "RPBE": 3.24, "rev-vdW-DF2": 3.69, "HSE06": 4.38}, {"member": "3.1 per nm², or 1/2 for each (1×1) cell of the unreconstructed face", "note": "Bonds cut: 3 Ge–Ge. It had 1 of its 1 ligand already.", "r²SCAN+rVV10": 4.46, "RPBE": 3.2, "rev-vdW-DF2": 3.62, "HSE06": 4.32}, {"member": "4.7 per nm², or 3/4 for each (1×1) cell of the unreconstructed face", "note": "Bonds cut: 3 Ge–Ge. It had 1 of its 1 ligand already.", "r²SCAN+rVV10": 4.36, "RPBE": 3.08, "rev-vdW-DF2": 3.51, "HSE06": 4.23}, {"member": "6.3 per nm², or 1 for each (1×1) cell of the unreconstructed face", "note": "Bonds cut: 3 Ge–Ge. It had 1 of its 1 ligand already.", "r²SCAN+rVV10": 4.34, "RPBE": 3.06, "rev-vdW-DF2": 3.48, "HSE06": 4.21}], "agreement": {"margin": 0.03, "all methods": {"on_each_member's_sign": {"agree": 5, "disagree": 0}, "on_each_pair's_order": {"agree": 9, "disagree": 0, "too_close_to_tell": 1}}, "RPBE against r²SCAN+rVV10": {"on_each_member's_sign": {"agree": 5, "disagree": 0}, "on_each_pair's_order": {"agree": 9, "disagree": 0, "too_close_to_tell": 1}, "mean_difference": -1.28, "mean_absolute_difference_as_percent_of_the_mean_size": 28.7, "mean_absolute_difference_in_changes_between_members_as_percent_of_their_mean_size": 13.5}, "rev-vdW-DF2 against r²SCAN+rVV10": {"on_each_member's_sign": {"agree": 5, "disagree": 0}, "on_each_pair's_order": {"agree": 9, "disagree": 0, "too_close_to_tell": 1}, "mean_difference": -0.846, "mean_absolute_difference_as_percent_of_the_mean_size": 19.0, "mean_absolute_difference_in_changes_between_members_as_percent_of_their_mean_size": 9.5}, "HSE06 against r²SCAN+rVV10": {"on_each_member's_sign": {"agree": 5, "disagree": 0}, "on_each_pair's_order": {"agree": 9, "disagree": 0, "too_close_to_tell": 1}, "mean_difference": -0.14, "mean_absolute_difference_as_percent_of_the_mean_size": 3.1, "mean_absolute_difference_in_changes_between_members_as_percent_of_their_mean_size": 9.5}}}, {"quantity": "the energy to take off GeF₂(g), in eV", "methods_and_checks": ["r²SCAN+rVV10. Each value is one local removal from the lowest structure that a search found, with ligands from within 5 Å. What stays behind was only relaxed, so a value is an upper bound, and can jump by several eV between members with the atom that was within reach and how well its hole heals. All the methods share those structures, so their agreement doesn't make such a jump a trend in etching. None has been checked against a measurement. RPBE, rev-vdW-DF2 and HSE06 are single points on the r²SCAN+rVV10 structures and lattice, and of those only rev-vdW-DF2 has dispersion. The cell keeps the untreated lattice, so a modified layer can be strained. Energies have no zero-point, thermal or spin–orbit terms, and none is a barrier."], "members": [{"member": "1.6 per nm², or 1/4 for each (1×1) cell of the unreconstructed face", "note": "Bonds cut: 3 Ge–Ge, 1 Ge–Cl and 2 Ge–F. It had none of its 2 ligands, and took 2 from other atoms.", "r²SCAN+rVV10": 2.82, "RPBE": 1.31, "rev-vdW-DF2": 1.62, "HSE06": 2.54}, {"member": "3.1 per nm², or 1/2 for each (1×1) cell of the unreconstructed face", "note": "Bonds cut: 3 Ge–Ge and 1 Ge–F. It had 1 of its 2 ligands, and took 1 from other atoms.", "r²SCAN+rVV10": 3.28, "RPBE": 1.8, "rev-vdW-DF2": 2.17, "HSE06": 3.06}, {"member": "4.7 per nm², or 3/4 for each (1×1) cell of the unreconstructed face", "note": "Bonds cut: 3 Ge–Ge, 1 Ge–Cl and 2 Ge–F. It had none of its 2 ligands, and took 2 from other atoms.", "r²SCAN+rVV10": 2.64, "RPBE": 1.26, "rev-vdW-DF2": 1.57, "HSE06": 2.33}, {"member": "6.3 per nm², or 1 for each (1×1) cell of the unreconstructed face", "note": "Bonds cut: 3 Ge–Ge and 1 Ge–F. It had 1 of its 2 ligands, and took 1 from other atoms.", "r²SCAN+rVV10": 2.93, "RPBE": 1.34, "rev-vdW-DF2": 1.84, "HSE06": 2.62}], "agreement": {"margin": 0.03, "all methods": {"on_each_member's_sign": {"agree": 4, "disagree": 0}, "on_each_pair's_order": {"agree": 5, "disagree": 0, "too_close_to_tell": 1}}, "RPBE against r²SCAN+rVV10": {"on_each_member's_sign": {"agree": 4, "disagree": 0}, "on_each_pair's_order": {"agree": 5, "disagree": 0, "too_close_to_tell": 1}, "mean_difference": -1.49, "mean_absolute_difference_as_percent_of_the_mean_size": 51.1, "mean_absolute_difference_in_changes_between_members_as_percent_of_their_mean_size": 32.5}, "rev-vdW-DF2 against r²SCAN+rVV10": {"on_each_member's_sign": {"agree": 4, "disagree": 0}, "on_each_pair's_order": {"agree": 6, "disagree": 0}, "mean_difference": -1.12, "mean_absolute_difference_as_percent_of_the_mean_size": 38.3, "mean_absolute_difference_in_changes_between_members_as_percent_of_their_mean_size": 20.2}, "HSE06 against r²SCAN+rVV10": {"on_each_member's_sign": {"agree": 4, "disagree": 0}, "on_each_pair's_order": {"agree": 6, "disagree": 0}, "mean_difference": -0.28, "mean_absolute_difference_as_percent_of_the_mean_size": 9.6, "mean_absolute_difference_in_changes_between_members_as_percent_of_their_mean_size": 14.8}}}, {"quantity": "the energy to take off GeF₄(g), in eV", "methods_and_checks": ["r²SCAN+rVV10. Each value is one local removal from the lowest structure that a search found, with ligands from within 5 Å. What stays behind was only relaxed, so a value is an upper bound, and can jump by several eV between members with the atom that was within reach and how well its hole heals. All the methods share those structures, so their agreement doesn't make such a jump a trend in etching. None has been checked against a measurement. RPBE, rev-vdW-DF2 and HSE06 are single points on the r²SCAN+rVV10 structures and lattice, and of those only rev-vdW-DF2 has dispersion. The cell keeps the untreated lattice, so a modified layer can be strained. Energies have no zero-point, thermal or spin–orbit terms, and none is a barrier."], "members": [{"member": "4.7 per nm², or 3/4 for each (1×1) cell of the unreconstructed face", "note": "Bonds cut: 3 Ge–Ge and 3 Ge–F. It had 1 of its 4 ligands, and took 3 from other atoms.", "r²SCAN+rVV10": 3.55, "RPBE": 2.12, "rev-vdW-DF2": 2.69, "HSE06": 3.13}, {"member": "6.3 per nm², or 1 for each (1×1) cell of the unreconstructed face", "note": "Bonds cut: 3 Ge–Ge and 3 Ge–F. It had 1 of its 4 ligands, and took 3 from other atoms. With the rest in its lowest known form it would be 3.64 eV in r²SCAN+rVV10.", "r²SCAN+rVV10": 3.77, "RPBE": 2.51, "rev-vdW-DF2": 2.97, "HSE06": 3.36}], "agreement": {"margin": 0.03, "all methods": {"on_each_member's_sign": {"agree": 2, "disagree": 0}, "on_each_pair's_order": {"agree": 1, "disagree": 0}}, "RPBE against r²SCAN+rVV10": {"on_each_member's_sign": {"agree": 2, "disagree": 0}, "on_each_pair's_order": {"agree": 1, "disagree": 0}, "mean_difference": -1.34, "mean_absolute_difference_as_percent_of_the_mean_size": 36.7, "mean_absolute_difference_in_changes_between_members_as_percent_of_their_mean_size": 77.3}, "rev-vdW-DF2 against r²SCAN+rVV10": {"on_each_member's_sign": {"agree": 2, "disagree": 0}, "on_each_pair's_order": {"agree": 1, "disagree": 0}, "mean_difference": -0.83, "mean_absolute_difference_as_percent_of_the_mean_size": 22.7, "mean_absolute_difference_in_changes_between_members_as_percent_of_their_mean_size": 27.3}, "HSE06 against r²SCAN+rVV10": {"on_each_member's_sign": {"agree": 2, "disagree": 0}, "on_each_pair's_order": {"agree": 1, "disagree": 0}, "mean_difference": -0.415, "mean_absolute_difference_as_percent_of_the_mean_size": 11.3, "mean_absolute_difference_in_changes_between_members_as_percent_of_their_mean_size": 4.5}}}]}